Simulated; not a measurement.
{"formula": "TlSb5S8", "space_group": "Pc", "property": "spin–orbit splittings at the band edges", "method": {"name": "r²SCAN with spin–orbit coupling", "program": "dft", "known_error": "In our tests on 11 semiconductors with no atom heavier than tellurium, r²SCAN's split-off energies were typically 5% under the measured ones (in Carrier and Wei, arXiv:cond-mat/0403409), while its gaps are usually too narrow, and its spin splittings have had only one test against measurement (Sakano et al., arXiv:1205.3005)."}, "notes": ["The bands, and so the gap, were made self-consistent with spin–orbit coupling, with no atom moved.", "Coordinates of k are in the reciprocal axes of the conventional cell.", "The remaining notes are on the crystal's structure and ground state.", "The gap in r²SCAN+rVV10 is typically 20 to 30% too narrow, by our tests."], "structure": {"cell": {"a": 8.149, "b": 19.4, "c": 12.056, "beta": 131.02}, "sites": [["Tl", "2a", 0, 0.0531, 0], ["Tl", "2a", 0.0728, 0.4443, 0.2708], ["Sb", "2a", 0.0457, 0.1288, 0.7315], ["Sb", "2a", 0.2502, 0.2629, 0.2508], ["Sb", "2a", 0.2727, 0.2273, 0.5576], ["Sb", "2a", 0.4415, 0.3708, 0.0555], ["Sb", "2a", 0.478, 0.0445, 0.4639], ["Sb", "2a", 0.4976, 0.4563, 0.7179], ["Sb", "2a", 0.6686, 0.1509, 0.2942], ["Sb", "2a", 0.6708, 0.2135, 0.998], ["Sb", "2a", 0.867, 0.2878, 0.8101], ["Sb", "2a", 0.9052, 0.3518, 0.5303], ["S", "2a", 0.0287, 0.1596, 0.211], ["S", "2a", 0.0552, 0.4016, 0.8526], ["S", "2a", 0.0706, 0.1104, 0.5408], ["S", "2a", 0.0919, 0.4608, 0.5533], ["S", "2a", 0.2408, 0.2778, 0.7293], ["S", "2a", 0.2922, 0.2262, 0.079], ["S", "2a", 0.4089, 0.0833, 0.9522], ["S", "2a", 0.4684, 0.4032, 0.2624], ["S", "2a", 0.5088, 0.0347, 0.2765], ["S", "2a", 0.5067, 0.3422, 0.6004], ["S", "2a", 0.547, 0.4936, 0.0523], ["S", "2a", 0.6188, 0.1968, 0.461], ["S", "2a", 0.6456, 0.1659, 0.8009], ["S", "2a", 0.8491, 0.323, 1.0017], ["S", "2a", 0.8614, 0.0151, 0.6803], ["S", "2a", 0.9048, 0.2928, 0.3499]], "relaxed_in": "r²SCAN+rVV10", "starting_structure": "a measured one from the Crystallography Open Database"}, "values": {"r²SCAN_gap_without_the_coupling_eV": 1.77, "r²SCAN_gap_with_the_coupling_eV": 1.68, "valence_top_at": "near k = (0.31, 0, −0.63)", "conduction_bottom_at": "near k = (0.3, 0.23, 0.04)", "valence_spin_splitting_meV": 4, "conduction_spin_splitting_meV": 57}, "ground_state": {"method": "r²SCAN+rVV10", "program": "dft", "energy_above_hull_meV_per_atom": 0, "magnetic_order": "none"}, "notes_on_the_results": {"notes": ["Without the coupling, neither edge is a threefold level that lies clear of the other bands, so no split-off energy is given.", "Spins at the valence edge: the band's two branches lie 4.1 meV apart. The edge lies 0.197 Å⁻¹ from the zone-boundary point k = (0.5, 0, 0), where time reversal makes them meet, and 67 meV higher than the band there. That is more than the splitting, so the edge has been moved by something else, and no linear coefficient describes it. Close to that point the band's branches part by 2αk, with α of 0.09 eV Å along [1 0 −1], 0.07 along [0 1 0], and next to nothing at right angles to both, which doesn't count as the edge's.", "Spins at the conduction edge: the band's two branches lie 57 meV apart. The edge lies 0.199 Å⁻¹ from the zone-boundary point k = (0.5, 0, 0), where time reversal makes them meet, and 73 meV lower than the band there. That is more than the splitting, so the edge has been moved by something else, and no linear coefficient describes it. Close to that point the band's branches part by 2αk, with α of 0.17 eV Å roughly along [3 0 1], 0.13 along [0 1 0], and next to nothing at right angles to both, which doesn't count as the edge's."]}, "run_times": {"this_property": ["r²SCAN single point, 2 runs (56 atoms): 31 s (8 k-points) and 2.2 min (36 k-points) on 16 vCPUs (Intel Xeon).", "r²SCAN single point with band energies, 4 runs (56 atoms, 8 k-points): from 46 s (bands at 5 k-points) to 3.4 min (bands at 60 k-points) on 16 vCPUs (Intel Xeon), summing to 7.2 min.", "r²SCAN+SOC single point with band energies (56 atoms, 8 k-points, with a search for the band edges over many further k-points): 38 min on 16 vCPUs (Intel Xeon).", "Together these used 13 vCPU-hours."]}}